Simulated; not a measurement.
{"formula": "Ac2Cu2O5", "space_group": "C2/m", "property": "Bader charges", "method": {"name": "r²SCAN+U (U = 3 eV on Cu), with Bader's analysis of the density", "program": "our DFT code", "known_error": "In our tests on over 100 crystals, our DFT code's and VASP's mean charges of an element differed by 0.01 e in the median, and by about 0.3 e at most, in perchlorates, where our DFT code's match a calculation with all the electrons."}, "notes": ["Sites are numbered by element in the order of the structure's list, and are given only where an element's atoms differ by 0.05 e or more.", "A Bader charge is not an oxidation state: in a salt it's usually smaller, and in an alloy it also counts how the atoms share the space.", "Our own script averages the atoms' charges, and gives any maximum of the density on a bond between two like atoms of a non-metal or metalloid to those atoms.", "The values leave out spin–orbit coupling.", "The remaining notes are on the crystal's structure and ground state.", "In our tests on ten oxides and oxychlorides of divalent Cu, the gap in r²SCAN with a U missed measured ones by 0.4 eV on average, and was from 1.0 too narrow to 0.4 too wide.", "r²SCAN+U can choose the wrong magnetic order, or give one to a crystal that really has none."], "values": {"mean_charges_e": {"Cu": 1.01, "Ac": 2.27, "O": -1.31}, "charges_of_unlike_sites_e": {"O1": -1.31, "O2": -1.34, "O3": -1.28}, "mean_basin_volumes_Å3": {"Cu": 12.8, "Ac": 21.2, "O": 14.0}}, "structure": {"cell": {"a": 13.382, "b": 4.142, "c": 5.237, "beta": 107.88}, "sites": [["Cu", "4i", 0.0923, 0, 0.7843], ["Ac", "4i", 0.3802, 0, 0.6887], ["O", "2a", 0, 0, 0], ["O", "4i", 0.1813, 0, 0.5711], ["O", "4i", 0.4149, 0, 0.2183]], "relaxed_in": "r²SCAN+U (U = 3 eV on Cu)", "starting_structure": "a calculated one from the Alexandria database"}, "ground_state": {"method": "r²SCAN+U", "program": "our DFT code", "energy_above_hull_meV_per_atom": 44, "magnetic_order": "antiferromagnetic"}, "run_times": {"this_property": ["Our DFT code, r²SCAN+U single point with Bader charges (18 atoms, 140 k-points, spin-polarised): 79 s on 16 vCPUs (Intel Xeon)."]}}